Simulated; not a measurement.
{"formula": "Sc2RuIn2", "space_group": "I4/mmm", "property": "relaxed structure and formation energy", "method": {"name": "r²SCAN", "program": "dft", "known_error": "On alloys and other crystals with few anions or none in our tests, it missed measured formation enthalpies by 0.05 eV per atom and volumes by 1.5% on average. Its competing phases and elements may have used any of our builds. Put on one zero, their energies agreed within 0.13 meV per atom in nine of ten, but about one magnetic run in fifty ended in another state."}, "notes": ["A learned potential took the relaxation's first steps, and DFT finished it. No distortion of lower symmetry was looked for, except any that an order of spins or orbitals brings, so the crystal may be unstable against one.", "The hull is built from a list of measured and predicted phases of these elements, in the same method. Most of those were relaxed by a learned potential and then loosely by DFT, which in a few left the potential's cell as it was.", "In our tests the cohesive energies of 22 transition metals missed by 0.4 eV per atom on average, and a compound carries its elements' errors in proportion.", "The states at the Fermi level are averaged over about 0.1 eV.", "The formation energy is relative to hcp Sc (ferromagnetic in r²SCAN, unlike the real metal; the moments lower that metal by about 40 meV per Sc atom), hcp Ru and tetragonal In.", "Our list of phases has no other structure of this formula, so none was compared."], "values": {"formation_energy_eV_per_atom": -0.468, "energy_above_hull_meV_per_atom": 95, "cohesive_energy_eV_per_atom": 4.3, "band_gap_eV": 0.0, "states_at_fermi_level_per_eV_per_atom": 0.43, "unenhanced_sommerfeld_coefficient_mJ_per_K2_per_mol_of_atoms": 1.01, "density_g_per_cm3": 6.76, "volume_Å3_per_atom": 20.67, "magnetic_order": "none", "dimensions_of_bonding": 3, "is_polar": false, "nearest_neighbours_Å": {"Sc–Ru": 2.75, "Sc–In": 3.22}, "neighbours": {"Sc": "4 Ru at 2.75 Å, 5 Sc (1 at 3.09 and 4 at 3.22 Å) and 4 In at 3.22 Å", "Ru": "8 Sc at 2.75 Å and 4 Ru at 3.22 Å", "In": "4 Sc at 3.22 Å and 8 In (4 at 3.22 and 4 at 3.27 Å) [cuboctahedron]"}, "shortest_distances_of_other_pairs_Å": {"Ru–In": 3.82}, "lowest_mixture_of_other_formulas": [{"formula": "Sc2RuIn", "space_group": "P4/mmm", "share_of_atoms": 0.667, "formation_energy_eV_per_atom": -0.655}, {"formula": "ScIn2", "space_group": "Cmmm", "share_of_atoms": 0.2, "formation_energy_eV_per_atom": -0.467, "structure_is_from": "the Materials Project"}, {"formula": "RuIn3", "space_group": "P4_2/mnm", "share_of_atoms": 0.133, "formation_energy_eV_per_atom": -0.243, "structure_is_from": "the Materials Project"}], "energy_above_that_mixture_meV_per_atom": 95}, "structure": {"cell": {"a": 3.217, "c": 19.963}, "sites": [["Sc", "4e", 0, 0, 0.4226], ["Ru", "2a", 0, 0, 0], ["In", "4e", 0, 0, 0.1912]], "relaxed_in": "r²SCAN", "before_relaxation": {"source": "a calculated one from the Alexandria database", "space_group": "I4/mmm", "cell": {"a": 3.268, "c": 19.513}, "sites": [["Sc", "4e", 0, 0, 0.4209], ["Ru", "2a", 0, 0, 0], ["In", "4e", 0, 0, 0.1923]]}}, "notes_on_the_results": {"notes": ["No lower state came from starting with parallel spins."]}, "run_times": {"relaxation_and_ground_state": ["The learned potential PET-MAD, first guess at the structure, which DFT may not use (5 atoms): 13 s on 4 vCPUs (AMD EPYC).", "r²SCAN single point, 5 runs (5 atoms): from 8 s (324 k-points, light settings) to 16 s (1,125 k-points) on 4 vCPUs (Intel Xeon), summing to 62 s.", "r²SCAN relaxation (5 atoms, 400 k-points, 5 steps): 19 s on 4 vCPUs (Intel Xeon).", "r²SCAN single point with band energies (5 atoms, 576 k-points, bands at 198 k-points): 23 s on 4 vCPUs (Intel Xeon).", "Together these used 7.8 vCPU-minutes."]}}